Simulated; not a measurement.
{"formula": "Ba8AuP5", "space_group": "I-4", "property": "electric field gradients and quadrupole couplings", "method": {"name": "r²SCAN+rVV10", "program": "dft", "known_error": "These runs use's own PAW data, which differ from the ground state's."}, "notes": ["The gradients are for atoms at rest. Vzz is the tensor's principal value of largest size. A coupling is the size of eQVzz/h, for the isotope's tabulated quadrupole moment Q (Stone, IAEA, INDC(NDS)-0833, 2021). A site's number counts its element's sites in the structure's order.", "Spin–orbit coupling is left out, which can move the gradients at and beside Au. In our tests it moved some heavy elements' by next to nothing, and Bi's in Bi₂Se₃ by over half.", "The remaining notes are on the crystal's structure and ground state.", "The gap in r²SCAN+rVV10 is typically 20 to 30% too narrow, by our tests.", "With spin–orbit coupling a gap in r²SCAN+rVV10 is usually too narrow, so it needn't be nearer the real one than the gap without."], "caution": "Some of these results are doubtful; see the notes after them.", "values": {"sites": {"Ba1": {"Vzz_1e21_V_per_m2": 7.27, "asymmetry": 0.44, "isotope": "137Ba", "quadrupole_coupling_size_MHz": 41.5, "highest_NQR_line_MHz": 21.4}, "Ba2": {"Vzz_1e21_V_per_m2": 10.7, "asymmetry": 0.94, "isotope": "137Ba", "quadrupole_coupling_size_MHz": 61.3, "highest_NQR_line_MHz": 34.9}, "Au": {"Vzz_1e21_V_per_m2": 0.33, "asymmetry": 0.0, "Vzz_axis": "along c", "isotope": "197Au", "quadrupole_coupling_size_MHz": 4.31, "highest_NQR_line_MHz": 2.15}, "P1": {"Vzz_1e21_V_per_m2": 2.14, "asymmetry": 0.0}, "P2": {"Vzz_1e21_V_per_m2": 1.95, "asymmetry": 0.91}}}, "structure": {"cell": {"a": 9.784, "c": 9.695}, "sites": [["Ba", "8g", 0.0666, 0.1879, 0.3138], ["Ba", "8g", 0.0791, 0.3327, 0.9425], ["Au", "2a", 0, 0, 0], ["P", "2c", 0, 0.5, 0.25], ["P", "8g", 0.1307, 0.2548, 0.6254]], "relaxed_in": "r²SCAN+rVV10", "starting_structure": "a calculated one from the Alexandria database"}, "ground_state": {"method": "r²SCAN+rVV10", "program": "dft", "energy_above_hull_meV_per_atom": 0, "magnetic_order": "none"}, "notes_on_the_results": {"notes": ["By Löwdin's projections in the DFT code, Au's d orbitals hold 9.78 electrons, and dxy + dx²−y² − (dxz + dyz)/2 − dz² is 0.00, with z along the axis of Vzz. These counts move charge from anions to cations, so they compare only between sites with like neighbours, and to about 0.03 electron. A positive imbalance makes Vzz more positive, but uneven p orbitals, which aren't counted, often outweigh it.", "The gradient at Au is less sure than the known error says. Those of linear gold(I) were 11 to 38% too small, and those of square-planar gold(III) up to 1.9 mm/s off, most of all where the measured one is near zero.", "Where the asymmetry is near 1, Vzz's sign and axis say little."]}, "run_times": {"this_property": ["r²SCAN+rVV10 single point with electric field gradients (14 atoms, 96 k-points): 23 s on 4 vCPUs (Intel Xeon).", "r²SCAN+rVV10 single point (14 atoms, 96 k-points): 19 s on 16 vCPUs (AMD EPYC).", "Together these used 6.6 vCPU-minutes."]}}